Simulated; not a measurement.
{"formula": "Sr3PdGa3Ge2", "space_group": "P-62m", "property": "electric field gradients and quadrupole couplings", "method": {"name": "r²SCAN", "program": "our DFT code", "known_error": "In our tests on 74 crystals, 83 quadrupole couplings of various elements lay typically 10% from the measured ones, and within 25% four times in five, though small ones can be far off."}, "notes": ["The gradients are for atoms at rest. Vzz is the tensor's principal value of largest size. A coupling is the size of eQVzz/h, for the isotope's tabulated quadrupole moment Q (Stone, IAEA, INDC(NDS)-0833, 2021).", "The gradient at Pd is what is left of large parts that cancel. In our repeats of gradients over 0.3 × 10²¹ V/m² that passed our other checks, our DFT code's and VASP's sizes differed by over a quarter at 3 of 36 sites of Pd and 12 of 55 of Pt."], "caution": "Some of these results are doubtful; see the notes after them.", "values": {"sites": {"Sr": {"Vzz_1e21_V_per_m2": 2.94, "asymmetry": 0.2, "isotope": "87Sr", "quadrupole_coupling_size_MHz": 21.7, "highest_NQR_line_MHz": 3.6}, "Pd": {"Vzz_1e21_V_per_m2": -4.62, "asymmetry": 0.0, "isotope": "105Pd", "quadrupole_coupling_size_MHz": 73.8, "highest_NQR_line_MHz": 22.1}, "Ga": {"Vzz_1e21_V_per_m2": -5.33, "asymmetry": 0.16, "Vzz_axis": "along c", "isotope": "69Ga", "quadrupole_coupling_size_MHz": 22.0, "highest_NQR_line_MHz": 11.1}, "Ge": {"Vzz_1e21_V_per_m2": -19.8, "asymmetry": 0.0, "isotope": "73Ge", "quadrupole_coupling_size_MHz": 94.0, "highest_NQR_line_MHz": 15.7}}}, "structure": {"cell": {"a": 7.229, "c": 4.582}, "sites": [["Sr", "3f", 0.4194, 0, 0], ["Pd", "1a", 0, 0, 0], ["Ga", "3g", 0.7742, 0, 0.5], ["Ge", "2d", "1/3", "2/3", 0.5]], "relaxed_in": "r²SCAN", "starting_structure": "a calculated one from the Alexandria database"}, "ground_state": {"method": "r²SCAN", "program": "our DFT code", "energy_above_hull_meV_per_atom": 129, "magnetic_order": "none"}, "notes_on_the_results": {"notes": ["By Löwdin's projections, Ga's p orbital along the axis of Vzz holds 0.81 electrons, and the two across it 0.62 each on average. These counts move charge from anions to cations, so they compare only between sites with like neighbours, and to about 0.03 electron. In our tests an imbalance of under 0.2 electron followed the gradient poorly.", "At Sr, Pd and Ge, a coarser mesh of k-points may change the gradient by up to a quarter, or by 0.04 × 10²¹ V/m² where it is small."]}, "run_times": {"this_property": ["Our DFT code, r²SCAN single point with electric field gradients (9 atoms, 2,592 k-points): 26 s on 16 vCPUs (AMD EPYC).", "Our DFT code, r²SCAN single point with electric field gradients (9 atoms, 1,134 k-points): 56 s on 4 vCPUs (Intel Xeon).", "Our DFT code, r²SCAN single point (9 atoms, 539 k-points): 22 s on 4 vCPUs (AMD EPYC).", "Together these used 12 vCPU-minutes."]}}